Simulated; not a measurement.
{"formula": "Ir2Pt", "space_group": "I4/mmm", "property": "plasma frequency and Fermi velocity", "method": {"name": "r²SCAN", "program": "The DFT code and BoltzTraP2 26.3.1", "known_error": "In our tests on 28 metals, its plasma frequencies missed the measured ones by 13% in the median and were mostly too high, most of all in the magnets Fe and FeSn, at 1.7 and 2.6 times the measured."}, "notes": ["BoltzTraP2 interpolated the bands from 387 irreducible k-points. The sums over the Fermi surface are at 300 K, without spin–orbit coupling. The plasma frequency is Drude's, unscreened. All electrons are taken to have one mean free path λ, which isn't calculated. Correlations that make electrons heavier are left out."], "values": {"plasma_frequency_eV": 8.08, "rms_fermi_velocity_1e5_m_per_s": 5.62, "resistivity_times_mean_free_path_1e-16_ohm_m2": 4.5, "lowest_plasma_frequency_eV": 7.43, "highest_plasma_frequency_eV": 8.39, "resistivity_times_mean_free_path_along_best_axis_1e-16_ohm_m2": 4.14, "resistivity_times_mean_free_path_along_worst_axis_1e-16_ohm_m2": 5.44}, "structure": {"cell": {"a": 2.737, "c": 11.692}, "sites": [["Ir", "4e", 0, 0, 0.3276], ["Pt", "2a", 0, 0, 0]], "relaxed_in": "r²SCAN", "starting_structure": "a calculated one from the Alexandria database"}, "ground_state": {"method": "r²SCAN", "program": "dft", "energy_above_hull_meV_per_atom": 51, "magnetic_order": "none"}, "notes_on_the_results": {"notes": ["The plasma frequency is 8.39 eV in the ab plane and 7.43 along c, with a root mean square of 8.08. On their own k-mesh, these sums have 1.16 states per eV and atom at the Fermi level.", "The resistivity times λ is 4.14 × 10⁻¹⁶ Ω m² in the ab plane and 5.44 along c, with a harmonic mean of 4.50."]}, "run_times": {"this_property": ["r²SCAN single point with band energies, 3 runs (3 atoms, 1,125 k-points): from 10 s (bands at 157 k-points) to 12 s (bands at 320 k-points) on 4 vCPUs (Intel Xeon), summing to 32 s.", "BoltzTraP2, band interpolation and Boltzmann transport, 2 runs (3 atoms, 8 bands): 16 s (157 irreducible k-points) and 19 s (387 irreducible k-points) on 4 vCPUs (Intel Xeon).", "Together these used 4.5 vCPU-minutes."]}}